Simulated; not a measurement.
{"formula": "BaZnAs2", "space_group": "Cmcm", "property": "electric field gradients and quadrupole couplings", "method": {"name": "r²SCAN+rVV10", "program": "dft", "known_error": "In our tests on 74 crystals, 83 quadrupole couplings of various elements lay typically 10% from the measured ones, and within 25% four times in five, though small ones can be far off."}, "notes": ["The gradients are for atoms at rest. Vzz is the tensor's principal value of largest size. A coupling is the size of eQVzz/h, for the isotope's tabulated quadrupole moment Q (Stone, IAEA, INDC(NDS)-0833, 2021). A site's number counts its element's sites in the structure's order."], "caution": "Some of these results are doubtful; see the notes after them.", "structure": {"cell": {"a": 4.824, "b": 16.587, "c": 4.816}, "sites": [["Ba", "4c", 0, 0.1047, 0.25], ["Zn", "4c", 0, 0.3159, 0.25], ["As", "4c", 0, 0.4678, 0.25], ["As", "4c", 0, 0.7488, 0.25]], "relaxed_in": "r²SCAN+rVV10", "starting_structure": "a calculated one from the Open Quantum Materials Database"}, "values": {"sites": {"Ba": {"Vzz_1e21_V_per_m2": 3.79, "asymmetry": 0.07, "isotope": "137Ba", "quadrupole_coupling_size_MHz": 21.6, "highest_NQR_line_MHz": 10.8}, "Zn": {"Vzz_1e21_V_per_m2": -0.32, "asymmetry": 0.78, "isotope": "67Zn", "quadrupole_coupling_size_MHz": 0.947, "highest_NQR_line_MHz": 0.26}, "As1": {"Vzz_1e21_V_per_m2": 28.3, "asymmetry": 0.65, "Vzz_axis": "along c", "isotope": "75As", "quadrupole_coupling_size_MHz": 213, "highest_NQR_line_MHz": 114}, "As2": {"Vzz_1e21_V_per_m2": -14.1, "asymmetry": 0.01, "Vzz_axis": "along b", "isotope": "75As", "quadrupole_coupling_size_MHz": 106, "highest_NQR_line_MHz": 53.1}}}, "ground_state": {"method": "r²SCAN+rVV10", "program": "dft", "energy_above_hull_meV_per_atom": 89, "magnetic_order": "none"}, "notes_on_the_results": {"notes": ["By Löwdin's projections, As1's p orbital along the axis of Vzz holds 0.92 electrons, and the two across it 1.40 each on average; As2's p orbital along the axis of Vzz holds 1.46 electrons, and the two across it 1.29 each on average. These counts move charge from anions to cations, so they compare only between sites with like neighbours, and to about 0.03 electron. In our tests such counts followed large changes of a gradient, but not always those of about 10%.", "At Ba and Zn, a coarser mesh of k-points may change the gradient by up to a quarter, or by 0.04 × 10²¹ V/m² where it is small.", "The remaining notes are on the crystal's structure and ground state.", "Another structure of this formula, one built by analogy with a form of BaZnBi₂, in space group I4/mmm, lies 30 meV per atom below the crystal."]}, "run_times": {"this_property": ["r²SCAN+rVV10 single point with electric field gradients, 2 runs (8 atoms): 9 s (1,080 k-points) and 37 s (2,240 k-points) on 16 vCPUs.", "r²SCAN+rVV10 single point (8 atoms, 480 k-points): 15 s on 16 vCPUs (Intel Xeon).", "Together these used 16 vCPU-minutes."]}}